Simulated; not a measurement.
{"series": "Wurtzites with 2 Zn on cation sites and 2 O on anion sites, in a cell of 48 formula units, stress-free", "what_changes": "the host", "about": "These values are gathered from the members' own records, and the series may have further members that aren't given here. A pair of members is compared in the methods that have both. The methods disagree on it if two put it in opposite orders, each by more than any stated margin, and it's otherwise too close to tell if one is within that margin. Signs are counted likewise. A percentage is null where the mean size is within the margin. Agreement between methods doesn't show that they're right.", "quantities": [{"quantity": "the rock salt phase's energy over the wurtzite phase's, in meV per formula unit", "methods_and_checks": ["DFT, from structures that the learned potential PET-MAD proposed. Each semilocal functional has its own relaxations, and any other method is a single point on those of r²SCAN+rVV10. Rock salt's cations are always quasi-random. The nearest checks against measurements follow, for r²SCAN+rVV10. The dopant's share past which rock salt is lower than wurtzite, against where it first appears in films: 33% off on 4 values (mark 25%). This missed our marks. It's 49% against 35 to 40% in AlScN, 37% against 58% in ZnMgO, and 19% against 30% in AlCrN."], "members": [{"member": "AlN", "r²SCAN+rVV10": 316.1, "r²SCAN": 357.9, "PBEsol": 228.6, "LDA": 214.6, "HSE06": 309.6}, {"member": "GaN", "r²SCAN+rVV10": 847.3, "r²SCAN": 902.7, "PBEsol": 820.5, "LDA": 839.1, "HSE06": 912.5}, {"member": "Al0.75Sc0.25N", "r²SCAN+rVV10": 178.1, "r²SCAN": 223.0, "PBEsol": 99.2, "LDA": 78.2, "HSE06": 185.3}, {"member": "Al0.67Sc0.33N", "r²SCAN+rVV10": 119.2, "r²SCAN": 164.1, "PBEsol": 50.8, "LDA": 28.6, "HSE06": 131.4}], "agreement": {"margin": 2.0, "all methods": {"on_each_member's_sign": {"agree": 4, "disagree": 0}, "on_each_pair's_order": {"agree": 6, "disagree": 0}}, "r²SCAN against r²SCAN+rVV10": {"on_each_member's_sign": {"agree": 4, "disagree": 0}, "on_each_pair's_order": {"agree": 6, "disagree": 0}, "mean_difference": 46.8, "mean_absolute_difference_as_percent_of_the_mean_size": 12.8, "mean_absolute_difference_in_changes_between_members_as_percent_of_their_mean_size": 1.8}, "PBEsol against r²SCAN+rVV10": {"on_each_member's_sign": {"agree": 4, "disagree": 0}, "on_each_pair's_order": {"agree": 6, "disagree": 0}, "mean_difference": -65.4, "mean_absolute_difference_as_percent_of_the_mean_size": 17.9, "mean_absolute_difference_in_changes_between_members_as_percent_of_their_mean_size": 8.3}, "LDA against r²SCAN+rVV10": {"on_each_member's_sign": {"agree": 4, "disagree": 0}, "on_each_pair's_order": {"agree": 6, "disagree": 0}, "mean_difference": -75.0, "mean_absolute_difference_as_percent_of_the_mean_size": 20.6, "mean_absolute_difference_in_changes_between_members_as_percent_of_their_mean_size": 12.5}, "HSE06 against r²SCAN+rVV10": {"on_each_member's_sign": {"agree": 4, "disagree": 0}, "on_each_pair's_order": {"agree": 6, "disagree": 0}, "mean_difference": 19.5, "mean_absolute_difference_as_percent_of_the_mean_size": 6.2, "mean_absolute_difference_in_changes_between_members_as_percent_of_their_mean_size": 9.5}}}, {"quantity": "the wurtzite phase's gap, in eV", "methods_and_checks": ["DFT, from structures that the learned potential PET-MAD proposed. Each semilocal functional has its own relaxations, and any other method is a single point on those of r²SCAN+rVV10. The gap counts a defect's level. The nearest checks against measurements follow. The HSE06 gap, against AlScN, AlBN, AlYN and ZnMgO films: 12% off on 13 values (mark 10%); the changes are 39% off; 7 of 8 go the right way. This missed our marks."], "members": [{"member": "AlN", "r²SCAN+rVV10": 4.38, "r²SCAN": 4.4, "PBEsol": 3.68, "LDA": 3.95, "HSE06": 5.19}, {"member": "GaN", "r²SCAN+rVV10": 2.21, "r²SCAN": 2.21, "PBEsol": 1.74, "LDA": 1.96, "HSE06": 3.12}, {"member": "Al0.75Sc0.25N", "r²SCAN+rVV10": 3.54, "r²SCAN": 3.57, "PBEsol": 3.12, "LDA": 3.08, "HSE06": 4.49}, {"member": "Al0.67Sc0.33N", "r²SCAN+rVV10": 3.38, "r²SCAN": 3.43, "PBEsol": 2.89, "LDA": 2.81, "HSE06": 4.27}], "agreement": {"margin": 0.03, "all methods": {"on_each_member's_sign": {"agree": 4, "disagree": 0}, "on_each_pair's_order": {"agree": 6, "disagree": 0}}, "r²SCAN against r²SCAN+rVV10": {"on_each_member's_sign": {"agree": 4, "disagree": 0}, "on_each_pair's_order": {"agree": 6, "disagree": 0}, "mean_difference": 0.025, "mean_absolute_difference_as_percent_of_the_mean_size": 0.7, "mean_absolute_difference_in_changes_between_members_as_percent_of_their_mean_size": 2.4}, "PBEsol against r²SCAN+rVV10": {"on_each_member's_sign": {"agree": 4, "disagree": 0}, "on_each_pair's_order": {"agree": 6, "disagree": 0}, "mean_difference": -0.52, "mean_absolute_difference_as_percent_of_the_mean_size": 15.4, "mean_absolute_difference_in_changes_between_members_as_percent_of_their_mean_size": 12.9}, "LDA against r²SCAN+rVV10": {"on_each_member's_sign": {"agree": 4, "disagree": 0}, "on_each_pair's_order": {"agree": 6, "disagree": 0}, "mean_difference": -0.427, "mean_absolute_difference_as_percent_of_the_mean_size": 12.7, "mean_absolute_difference_in_changes_between_members_as_percent_of_their_mean_size": 14.8}, "HSE06 against r²SCAN+rVV10": {"on_each_member's_sign": {"agree": 4, "disagree": 0}, "on_each_pair's_order": {"agree": 6, "disagree": 0}, "mean_difference": 0.89, "mean_absolute_difference_as_percent_of_the_mean_size": 26.4, "mean_absolute_difference_in_changes_between_members_as_percent_of_their_mean_size": 6.6}}}, {"quantity": "the barrier to uniform reversal by the layered hexagonal structure, in meV per formula unit", "methods_and_checks": ["DFT, from structures that the learned potential PET-MAD proposed. Each semilocal functional has its own relaxations, and any other method is a single point on those of r²SCAN+rVV10. A barrier is its top over the starting state, so it leaves out the larger climb from any lower structure on the way. Barriers have no measured values. The nearest checks against measurements follow, for r²SCAN+rVV10. The steepest slope of a uniform reversal's energy against its polarisation, in stress-free cells, against alloy films' coercive fields: 4.0 times as large on 9 values (mark 50%). This missed our marks. In clamped AlScN it's 6 times. Films switch by nuclei and moving walls. That slope's relative changes, against those of coercive fields: the changes are 39% off; 12 of 14 go the right way. This met our marks."], "members": [{"member": "AlN", "r²SCAN+rVV10": 224.8, "r²SCAN": 233.8, "PBEsol": 194.3, "LDA": 193.7, "HSE06": 222.5}, {"member": "GaN", "r²SCAN+rVV10": 462.5, "r²SCAN": 468.1, "PBEsol": 442.3, "LDA": 460.1, "HSE06": 462.9}, {"member": "Al0.75Sc0.25N", "r²SCAN+rVV10": 132.5, "r²SCAN": 142.3, "PBEsol": 99.5, "LDA": 93.8, "HSE06": 131.3}, {"member": "Al0.67Sc0.33N", "r²SCAN+rVV10": 87.6, "r²SCAN": 96.6, "PBEsol": 59.9, "LDA": 54.2, "HSE06": 86.5}], "agreement": {"margin": 2.0, "all methods": {"on_each_member's_sign": {"agree": 4, "disagree": 0}, "on_each_pair's_order": {"agree": 6, "disagree": 0}}, "r²SCAN against r²SCAN+rVV10": {"on_each_member's_sign": {"agree": 4, "disagree": 0}, "on_each_pair's_order": {"agree": 6, "disagree": 0}, "mean_difference": 8.35, "mean_absolute_difference_as_percent_of_the_mean_size": 3.7, "mean_absolute_difference_in_changes_between_members_as_percent_of_their_mean_size": 1.0}, "PBEsol against r²SCAN+rVV10": {"on_each_member's_sign": {"agree": 4, "disagree": 0}, "on_each_pair's_order": {"agree": 6, "disagree": 0}, "mean_difference": -27.8, "mean_absolute_difference_as_percent_of_the_mean_size": 12.3, "mean_absolute_difference_in_changes_between_members_as_percent_of_their_mean_size": 3.4}, "LDA against r²SCAN+rVV10": {"on_each_member's_sign": {"agree": 4, "disagree": 0}, "on_each_pair's_order": {"agree": 6, "disagree": 0}, "mean_difference": -26.4, "mean_absolute_difference_as_percent_of_the_mean_size": 11.6, "mean_absolute_difference_in_changes_between_members_as_percent_of_their_mean_size": 9.1}, "HSE06 against r²SCAN+rVV10": {"on_each_member's_sign": {"agree": 4, "disagree": 0}, "on_each_pair's_order": {"agree": 6, "disagree": 0}, "mean_difference": -1.05, "mean_absolute_difference_as_percent_of_the_mean_size": 0.6, "mean_absolute_difference_in_changes_between_members_as_percent_of_their_mean_size": 0.7}}}, {"quantity": "the barrier on the lowest free path found, in meV per formula unit", "methods_and_checks": ["DFT, from structures that the learned potential PET-MAD proposed. Each semilocal functional has its own relaxations, and any other method is a single point on those of r²SCAN+rVV10. A barrier is its top over the starting state, so it leaves out the larger climb from any lower structure on the way. On a free path the rows of atoms needn't reverse in step, so its barrier depends on the cell's size. The main method is r²SCAN+rVV10. The other methods have only the saddle that is highest in the main one. Barriers have no measured values. The nearest checks against measurements follow, for r²SCAN+rVV10. The steepest slope of a uniform reversal's energy against its polarisation, in stress-free cells, against alloy films' coercive fields: 4.0 times as large on 9 values (mark 50%). This missed our marks. In clamped AlScN it's 6 times. Films switch by nuclei and moving walls. That slope's relative changes, against those of coercive fields: the changes are 39% off; 12 of 14 go the right way. This met our marks."], "members": [{"member": "AlN", "r²SCAN+rVV10": 90.2, "r²SCAN": 86.5, "PBEsol": 88.2, "LDA": 91.8, "HSE06": 86.8}, {"member": "GaN", "r²SCAN+rVV10": 117.9, "r²SCAN": 111.5, "PBEsol": 110.3, "LDA": 118.1, "HSE06": 107.5}, {"member": "Al0.75Sc0.25N", "r²SCAN+rVV10": 76.5, "r²SCAN": 74.4, "PBEsol": 72.6, "LDA": 74.3, "HSE06": 73.0}, {"member": "Al0.67Sc0.33N", "r²SCAN+rVV10": 65.7, "r²SCAN": 62.9, "PBEsol": 62.9, "HSE06": 62.1}]}, {"quantity": "the polarisation that reverses by the layered hexagonal structure, in μC/cm²", "methods_and_checks": ["DFT, from structures that the learned potential PET-MAD proposed. Each semilocal functional has its own relaxations, and any other method is a single point on those of r²SCAN+rVV10. The nearest checks against measurements follow, for r²SCAN+rVV10. The polarisation, against the remanent one of AlScN, AlBN, AlYN, AlGdN, GaScN and ZnMgO films: 7% off on 15 values (mark 10%); the changes are 37% off; 6 of 6 go the right way. This met our marks."], "members": [{"member": "AlN", "r²SCAN+rVV10": 133.1, "r²SCAN": 132.9, "PBEsol": 132.1, "LDA": 134.3}, {"member": "GaN", "r²SCAN+rVV10": 131.9, "r²SCAN": 131.3, "PBEsol": 131.5, "LDA": 134.3}, {"member": "Al0.75Sc0.25N", "r²SCAN+rVV10": 116.2, "r²SCAN": 116.5, "PBEsol": 115.2, "LDA": 116.2}, {"member": "Al0.67Sc0.33N", "r²SCAN+rVV10": 105.2, "r²SCAN": 106.3, "PBEsol": 102.8, "LDA": 102.5}], "agreement": {"margin": 0.3, "all methods": {"on_each_member's_sign": {"agree": 4, "disagree": 0}, "on_each_pair's_order": {"agree": 5, "disagree": 0, "too_close_to_tell": 1}}, "r²SCAN against r²SCAN+rVV10": {"on_each_member's_sign": {"agree": 4, "disagree": 0}, "on_each_pair's_order": {"agree": 6, "disagree": 0}, "mean_difference": 0.15, "mean_absolute_difference_as_percent_of_the_mean_size": 0.5, "mean_absolute_difference_in_changes_between_members_as_percent_of_their_mean_size": 5.6}, "PBEsol against r²SCAN+rVV10": {"on_each_member's_sign": {"agree": 4, "disagree": 0}, "on_each_pair's_order": {"agree": 6, "disagree": 0}, "mean_difference": -1.2, "mean_absolute_difference_as_percent_of_the_mean_size": 1.0, "mean_absolute_difference_in_changes_between_members_as_percent_of_their_mean_size": 6.0}, "LDA against r²SCAN+rVV10": {"on_each_member's_sign": {"agree": 4, "disagree": 0}, "on_each_pair's_order": {"agree": 5, "disagree": 0, "too_close_to_tell": 1}, "mean_difference": 0.225, "mean_absolute_difference_as_percent_of_the_mean_size": 1.3, "mean_absolute_difference_in_changes_between_members_as_percent_of_their_mean_size": 16.6}}}]}